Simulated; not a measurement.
{"formula": "BaFe12O19", "space_group": "P6_3/mmc", "property": "each d shell's own U and V, and the gap and moments with them", "method": {"name": "linear response for U and V in r²SCAN, starting from the crystal as relaxed in r²SCAN+U (U = 2.5 eV on Fe)", "program": "dft", "settings": {"element": "Fe"}, "run_in": "r²SCAN+U+V", "as_run": ["The DFT code calculated U and V by linear response in r²SCAN, from small finite shifts of the levels, in the ground state's magnetic order and with no atom moved, and repeated that until they were self-consistent."], "by_quantity": ["band gap, spin moment of Fe: r²SCAN with its own U and V"], "in_general": "U, the repulsion within a d shell, and V, that with the ligands' p shells, come from their occupations' response to shifted levels, self-consistently in r²SCAN, on the ground state's structure and magnetic order. A U belongs to its functional and orbitals, here the 2+ ions'. Gaps missed measured ones by 0.4 eV on average in chlorides, bromides and chalcogenides, and 1 in oxides. MnF₂'s is over 3 eV too narrow. The DFT code calculates the states, their responses and each U and V. Our own scripts take means, gaps and orbitals' shares from its outputs, and the middle of any V that it gives only as a range.", "caveats": ["U and V are calculated, but the orbitals on which they act were chosen here partly for giving gaps nearer to some measured ones, perhaps including this crystal's."]}, "notes": ["The DFT code calculated U and V by linear response in r²SCAN, from small finite shifts of the levels, in the ground state's magnetic order and with no atom moved, and repeated that until they were self-consistent."], "caution": "Some of these results are doubtful; see the notes after them.", "structure": {"cell": {"a": 5.912, "c": 23.184}, "sites": [["Ba", "2c", "1/3", "2/3", 0.25], ["Fe", "2a", 0, 0, 0], ["Fe", "2b", 0, 0, 0.25], ["Fe", "4f", "1/3", "2/3", 0.5273], ["Fe", "4f", "1/3", "2/3", 0.6904], ["Fe", "12k", 0.1686, 0.3372, 0.1083], ["O", "4e", 0, 0, 0.1514], ["O", "4f", "1/3", "2/3", 0.0548], ["O", "6h", 0.818, 0.636, 0.25], ["O", "12k", 0.1566, 0.3132, 0.5521], ["O", "12k", 0.4977, -0.0046, 0.1494]], "relaxed_in": "r²SCAN+U (U = 2.5 eV on Fe)", "starting_structure": "a measured one from the Crystallography Open Database"}, "values": {"mean_U_by_linear_response_in_r²SCAN_in_eV": 5.38, "mean_V_to_the_ligands_by_linear_response_in_r²SCAN_in_eV": 1.04, "band_gap_by_r²SCAN+U+V_in_eV": 3.0, "band_gap_by_r²SCAN+U_with_its_own_U_and_no_V_in_eV": 2.66, "largest_moment_of_an_atom_by_r²SCAN+U+V_in_μB": 4.01}, "notes_on_the_results": {"notes": ["U: Fe1 5.33, Fe2 5.53, Fe3 5.58, Fe4 5.73 and Fe5 5.18 eV. V: Fe–O 1.46 eV at 1.86 Å and 0.84 eV at 2.29 Å, with 0.79 to 1.29 eV at lengths between.", "The shifted atom repeats every 5.9 Å, since the cell wasn't doubled. In our tests, doubling such a cell moved U and V by up to 0.3 eV, and the gap by up to 0.15.", "Raising the d levels of one Fe atom drives electrons out of its shell at 0.169 per eV with the potential held, and at 0.0921 once the other electrons have responded, on average over the Fe atoms. U is roughly the difference of those two rates' reciprocals.", "Occupations of the natural d orbitals, out of 1: Fe1, 5.69 electrons, majority 1.00 × 5 and minority 0.26 × 2, 0.07 × 3; Fe2, 5.78 electrons, majority 0.99 × 5 and minority 0.22 × 2, 0.16, 0.10 × 2; Fe3, 5.75 electrons, majority 0.99 × 5 and minority 0.19 × 3, 0.10 × 2. The other atoms' are left out.", "Band gap: U and V give 3.00 eV, the same U alone gives 2.66 eV, and plain r²SCAN gives 0.96 eV.", "Moments within atomic spheres, with U and V, with the same U alone and with neither, in turn: Fe1 4.01, 4.07 and 3.83; Fe2 3.79, 3.88 and 3.58; Fe3 3.83, 3.91 and 3.58; Fe4 3.98, 4.05 and 3.72; Fe5 3.95, 4.00 and 3.78 μB.", "Within 0.3 eV of the k-mesh's band edges, the valence band is 86% O p and 12% Fe d, and the conduction band 90% Fe d and 5% O p. Here d is counted on the 2+ ions' orbitals. So large a U sinks the filled d levels too far: the top came out mostly O p even in oxides whose real top is a 3d shell's, such as LiCoO₂, so this can't show whether the real top is d or p.", "The valence band's top has the majority spin, by 0.43 eV, and the conduction band's bottom has the minority spin, by 0.38 eV."], "on_the_method": {"caveats": ["The shifted atom repeats every 5.9 Å, since the cell wasn't doubled. In our tests, doubling such a cell moved U and V by up to 0.3 eV, and the gap by up to 0.15."]}}, "run_times": {"this_calculation": ["r²SCAN+U+V self-consistent Hubbard parameters by finite-difference linear response with ground states and bands (64 atoms, 4 k-points, spin-polarised): 19 min on 60 vCPUs (AMD EPYC)."]}}